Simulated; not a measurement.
{"formula": "Ga2O3", "space_group": "C2/m", "property": "point defect", "of": {"defect": "La on Ga's site", "site": ["Ga", "4i", 0.3413, 0, 0.1855]}, "method": {"name": "DD-RSH-CAM supercell at one k-point, with the atoms relaxed from where r²SCAN left them after a search in PBEsol, and corrected for its size, with r²SCAN's changes of energy in a larger supercell of 160 atoms", "program": "VASP 6.6.1, with our DFT code for the band gap and the permittivities, and pydefect 0.10.1 for the correction", "known_error": "This sort of defect wasn't checked systematically, but donors' levels deeper than 0.1 eV were 0.4 eV from measured ones on average, and anion vacancies' 0.2 eV; those tests had no larger supercell and no relaxation in the hybrid. This method failed a later check on impurities of many sorts, though it would have passed without the cases in Ge. It missed 6 of 24 measured levels, and we allowed at most a fifth. With each missed one put at a band edge, it was off by 19% of the gap on average, and a guess of mid-gap by 28%. That leaves out 82 more, which it hadn't settled or hadn't been run for. Of the 17 in hosts other than Ge it missed 3, and was off by 14%, against that guess's 25%."}, "notes": ["Where La has a partly filled d or f shell, its levels are less sure, since its starting structures and spins come from semilocal functionals, and a hybrid too can misplace such a shell.", "An electron that might trap itself beside it wasn't sought. This La has no valence electron left to give once the defect's charge is 0, so at +2 the further holes are on the host's atoms. Only the nearest neighbours are listed, so longer bonds may be left out. An element's sites are numbered in the order in which the structure lists them.", "In our tests on nine oxides of Zn, Cd or main-group metals, DD-RSH-CAM's gap was always wider than the measured one, by 0.7 eV on average. So this gap may be too wide, and levels may lie nearer one edge or both than is given.", "The remaining notes are on the crystal's structure and ground state.", "The gap in r²SCAN is typically 20 to 30% too narrow, by our tests."], "caution": "Some of these results are doubtful; see the notes after them.", "values": {"host_band_gap_eV": 5.73, "stable_charges": null, "transition_levels": [{"charges": "+2/+1", "above_valence_band_eV": null, "below_conduction_band_eV": null}, {"charges": "+1/0", "above_valence_band_eV": null, "below_conduction_band_eV": null}]}, "structure": {"cell": {"a": 12.255, "b": 3.039, "c": 5.808, "beta": 103.81}, "sites": [["Ga", "4i", 0.0905, 0, 0.2948], ["Ga", "4i", 0.3413, 0, 0.1855], ["O", "4i", 0.1642, 0, 0.6092], ["O", "4i", 0.1733, 0, 0.0635], ["O", "4i", 0.4963, 0, 0.7562]], "relaxed_in": "r²SCAN", "starting_structure": "a measured one from the Crystallography Open Database"}, "ground_state": {"method": "r²SCAN", "program": "our DFT code", "energy_above_hull_meV_per_atom": 0, "magnetic_order": "none"}, "notes_on_the_results": {"notes": ["Charges from +2 to −2 were calculated, in a supercell of 80 atoms whose images lie 9.5 Å apart. There, at one mean-value k-point, away from Γ, VASP relaxed 76 defect structures with PBEsol, and then, with r²SCAN, the best at each charge that the defect held. A relaxation stops, often at its first step in the second functional, once it is predicted to gain under 4 meV more in the first or 8 meV in the second, and that gain is counted. One that runs out of steps may have up to 50 meV left. The size correction (after Kumagai and Oba) uses a static permittivity of 10.0 to 12.4 by axis. Each of two sites of Ga had its own search through the charges. The numbers here are for the site Ga2, on which the defect costs least in r²SCAN, to within 0.1 eV, in mid-gap.", "VASP then relaxed the perfect cell and four of the defect's structures in DD-RSH-CAM, on the same lattice. The perfect cell's atoms moved by up to 0.05 Å, which gained 0.13 eV, and the defect's structures were given the same moves beforehand. The valence-band top is the perfect cell's highest level, moved by r²SCAN's step from its k-point to the true top. The gap of 5.73 eV is DD-RSH-CAM's by our DFT code on r²SCAN's structure, plus the 0.06 eV by which relaxing widened it at the cell's k-point. DD-RSH-CAM's share of exact exchange falls from 100% at short range to 26% at long range, which is the inverse of the crystal's electronic permittivity, and is half way between at 0.3 Å.", "The study in r²SCAN has these doubts. A hole traps itself beside it by 0.82 eV, and in the perfect crystal by 0.67 eV, so the defect hardly binds it, and the energy and levels at a charge of +1 aren't counted. The hybrid started only from its structures, so a level beside a charge of +1 isn't settled here either.", "With r²SCAN, VASP also relaxed the states that are stable or nearly so in a larger supercell, of 160 atoms whose images lie 12.2 Å apart, and corrected them likewise. That changed their energies by +0.02 eV at +1 and −0.05 eV at 0. DD-RSH-CAM wasn't run in that cell, and its energies at those charges are given the same changes.", "As the Fermi level rises through the gap, the defect's charge seems to go from +2 to +1, then 0. (+2/+1) isn't settled, and came out 0.55 eV above the valence-band top and 5.18 eV below the conduction-band bottom. (+1/0) isn't settled, and came out 1.61 eV above the valence-band top and 4.12 eV below the conduction-band bottom. No negative state was found to be stable in the gap.", "Counting from the valence-band top, the study from r²SCAN's energies, in HSE06's gap of 4.2 eV, has (+1/0) at 0.82 eV. That puts (+1/0) 3.36 eV below HSE06's conduction-band bottom. That study's energy at a charge of +1 isn't plain r²SCAN's, whose self-interaction tends to spread a carrier. The trapped hole's energy is taken from its orbital, as calculated in the same structure without that carrier. Not all of that study's levels are settled.", "At a charge of 0, it has 6 O at 2.23 to 2.45 Å, where Ga had 6 O at 1.94 to 2.08 Å, and lies 0.3 Å off the site. At a charge of +1, with one unpaired electron and 83% of the atoms' spin on one O, it has 6 O at 2.25 to 2.48 Å, where Ga had 6 O at 1.94 to 2.08 Å, and lies 0.3 Å off the site. At a charge of +2, it has 6 O at 2.14 to 2.46 Å, where Ga had 6 O at 1.94 to 2.08 Å, and lies 0.4 Å off the site, and one O atom has moved 1.5 Å off its site, and two O have formed a bond of 1.45 Å.", "The defect's own relaxation in DD-RSH-CAM gained 0.25 eV at +2, 0.24 eV at +1 and 0.04 eV at 0. With self-interaction taken out, the study in r²SCAN traps a hole 0.82 eV from the valence-band top, at a charge of +1. Methods can differ by half an eV or more on such a carrier, even on one structure.", "The following capture's numbers are only for information, and aren't settled, since its level isn't. At a charge of +1 the defect can capture an electron from the conduction-band bottom, which frees 4.12 eV. The atoms then move, by 3.1 amu^½ Å in mass-weighted distance, and give 1.56 eV to phonons, so the emission peaks at 2.56 eV. Of that relaxation, 0.30 eV is the correction for the cell's size, mostly for the ions' polarisation beyond it. The motion and its forces are only those within the cell. By the forces that set off that motion, the phonons' mean energy is 51 meV, and so the Huang–Rhys factor is 30. That makes the band 0.67 eV wide at half its height in the cold, and 0.76 eV at 300 K. The two states' parabolas cross 1.0 eV up, which is the classical barrier to capture without light. Any error in DD-RSH-CAM's gap passes into these energies.", "The levels on the other site are only for information, and are from r²SCAN's energies in the first supercell, counted from HSE06's valence-band top. On Ga1 it costs 0.34 eV more in mid-gap, and has (+3/+1) unsettled at 0.15 eV; (+1/0) at 0.99 eV.", "This defect has settled charges or levels only in r²SCAN, so no other functional confirms them.", "Across a series of dopants on Ga's site in this crystal, r²SCAN and HSE06 agree on the trend of the levels that both give as values. Among 8 dopants, 25 pairs of those levels have the same charges and lie at least 5% of the gap apart in some functional, and both put 25 of these pairs in the same order. That leaves out any level that one of them doesn't settle, on which they may agree less. On whether a dopant can turn positive, negative, both or neither anywhere in the gap, they agree for 9 of the 10 whose stable charges both give. DD-RSH-CAM has too few of those levels to be compared."]}, "run_times": {"this_property": ["Our DFT code, r²SCAN DFPT permittivity and Born charges with their ground state (10 atoms, 96 k-points, further k-points of its own for the field's response): 20 s on 4 vCPUs (AMD EPYC 9R45).", "Our DFT code, RPA@r²SCAN dielectric matrix at one q-point with its ground state (10 atoms, 6 k-points, 943 empty bands, 150 eV screening cutoff): 6 s on 16 vCPUs (AMD EPYC).", "Our DFT code, DD-RSH-CAM single point (10 atoms, 72 k-points): 25 s on 16 vCPUs (AMD EPYC).", "Our DFT code, DD-RSH-CAM's screened stand-in single point with band energies (10 atoms, 72 k-points, bands at 5 k-points): 52 s on 16 vCPUs (AMD EPYC).", "Our DFT code, r²SCAN single point (10 atoms, 96 k-points): 14 s on 4 vCPUs (Intel Xeon).", "Our DFT code, HSE06 single point with band energies (10 atoms, 72 k-points, bands at 5 k-points): 32 s on 16 vCPUs (Intel Xeon).", "Our DFT code, r²SCAN single point with band energies (10 atoms, 200 k-points, bands at 4 k-points): 5 s on 4 vCPUs (Intel Xeon).", "Our DFT code, r²SCAN DFPT Γ-point phonons, permittivity and Born charges with their ground state (10 atoms, 96 k-points, further k-points of its own for the field's response): 20 s on 16 vCPUs (Intel Xeon).", "pydefect, finite-size charge corrections, 90 runs: 1 to 7 s each on 4 vCPUs, summing to 3.5 min.", "Its runs, timed or not, include those on the perfect crystal, and the semilocal search for the defect's structures."]}}